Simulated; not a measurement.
{"formula": "SrZr5N7", "space_group": "Cmcm", "property": "optical response and colour of a metal", "method": {"name": "r²SCAN", "program": "dft", "known_error": "In our tests on 21 metals, its reflectance near 633 nm missed the measured one by 4 percentage points in the median, but by 19 to 28 in copper, TiN and AuAl₂, and in an earlier test by 38 in VN."}, "notes": ["The spectrum is that of independent particles, without local fields or spin–orbit coupling. The free electrons' damping isn't calculated, but taken as 0.1 eV. The transitions between bands are smeared by 0.1 eV, and their lifetimes, which would smooth peaks and dips, are left out.", "A reflectance is a flat surface's at normal incidence, and the colour is that of its mirror reflection in daylight. They and ε are means over polarisations. The film is free-standing and has that mean ε, and the sunlight is AM1.5G. The sphere is far smaller than the wavelength, and a value for a range is a mean over photon energy.", "The lowest plasmon is taken as the first energy at which ε₁ rises through zero with an ε₂ under 2, or under 5 if that zero is sharp. The strongest peak of energy loss can lie far higher."], "structure": {"cell": {"a": 3.229, "b": 10.808, "c": 19.725}, "sites": [["Sr", "4c", 0, 0.2183, 0.25], ["Zr", "4a", 0, 0, 0], ["Zr", "8f", 0, 0.2615, 0.5767], ["Zr", "8f", 0, 0.4725, 0.1548], ["N", "4c", 0, 0.5403, 0.25], ["N", "8f", 0, 0.0948, 0.102], ["N", "8f", 0, 0.1615, 0.6642], ["N", "8f", 0, 0.3644, 0.0328]], "relaxed_in": "r²SCAN", "starting_structure": "a calculated one from the Alexandria database"}, "values": {"unscreened_plasma_energy_of_free_electrons_eV": 2.37, "least_unscreened_plasma_energy_over_polarisations_eV": 0.42, "polarisation_of_plasmon_and_onset": "along a", "lowest_plasmon_eV": 1.25, "interband_onset_eV": null, "width_of_clear_window_above_plasmon_eV": 0.14, "reflectance_percent": {"450 nm": 28, "550 nm": 22, "633 nm": 18, "650 nm": 17}, "permittivity_at_633_nm": {"ε1": 5.9, "ε2": 0.98}, "interband_ε2": {"0.5 eV": 8.4, "0.75 eV": 10, "1 eV": 17, "1.25 eV": 3.2, "1.5 eV": 1.0, "2 eV": 0.86, "3 eV": 4.2, "5 eV": 8.5}, "colour_CIELAB": {"L*": 54, "a*": -2, "b*": -11, "C*": 11}, "sunlight_absorbed_by_an_opaque_piece_percent": 67, "daylight_through_a_10_nm_film_percent": 80, "width_of_hyperbolic_range_eV": 0.57, "absorption_of_a_small_sphere_in_water_um2_per_um3": {"400 to 700 nm": 3.1, "700 to 1350 nm": 13}, "mean_interband_ε2_from_800_to_2500_nm": 8.4}, "ground_state": {"method": "r²SCAN", "program": "dft", "energy_above_hull_meV_per_atom": 0, "magnetic_order": "none"}, "notes_on_the_results": {"notes": ["The free electrons' plasma energy is 2.37 eV (3.8 along a, 1.6 along b and 0.4 along c). The plasmon is given for light polarised along a, where the crystal conducts best. With the transitions between bands, the lowest plasmon lies at 1.25 eV, where that polarisation's ε₁ rises through zero and ε₂, with the free electrons' part, is 1.2. By axis, the lowest plasmons are: 1.25 eV along a, 1.55 eV (a zero at 0.27 eV is too damped) along b and none under 8 eV along c.", "Up to 8 eV, the mean ε₂ of the transitions between bands has local peaks of 18 at 1.0 eV and 8.9 at 4.8 eV. For light polarised along a, the ε₂ of the transitions between bands is already over 1 at 0.3 eV, the lowest energy that is looked at, so no onset is given. But it falls under 1 higher up. Counting only energies below 5 eV, it stays there longest from 1.08 eV, and that stretch ends at 1.39 eV. It stays under 1 from the plasmon up to 1.39 eV, which is a clear window of 0.14 eV.", "At 633 nm, by axis, ε is 5.1 + 1.8i along a, 4.5 + 0.53i along b and 8.3 + 0.59i along c. Depending on the polarisation, it reflects 17% along a, 13% along b and 24% along c, a contrast of 11 points.", "Between 0.5 and 5 eV, a small sphere of it in water absorbs with its most prominent peak at 1.42 eV, where its cross-section for each volume is 64 μm² per μm³ and ε is −3.6 + 0.81i for the polarisation that absorbs most. The sphere's plasmon needs ε₁ near −3.5 and a small ε₂.", "From 0.3 eV, the lowest energy that is looked at, to 0.87 eV the crystal is hyperbolic: ε₁ is negative for one polarisation and positive for another, and in both larger in size than ε₂. The loss matters least at 0.64 eV, where ε is −25 + 6.8i along a, 14 + 23i along b and 17 + 3.4i along c. Its upper end is set by the positive ε₁, and just beyond it ε is 11 + 11i along c. The next widest such range is from 1.27 to 1.52 eV."]}, "run_times": {"this_property": ["r²SCAN single point with independent-particle optics (26 atoms, 216 k-points, 108-point k-mesh for the optics, 276 bands, k·p interpolation between the k-points): 2.1 min on 16 vCPUs (AMD EPYC)."]}}